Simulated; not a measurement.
{"formula": "Ce3Ga3Ge2O10S3", "space_group": "Cc", "property": "relaxed structure and ground state", "method": {"name": "r²SCANh", "program": "dft", "in_general": "The crystal is relaxed with density functional theory in a plane-wave PAW code, using r²SCANh, a hybrid of r²SCAN with a tenth of exact exchange, with spin. DFT starts from a learned potential's guess (PET-MAD or PET-OMat) where that lies near the starting structure, and from the starting structure too where the guess goes far. A few collinear magnetic orders are tried wherever a moment survives, and the relaxation keeps the starting symmetry unless such an order lowers it. All this is at 0 K, for perfectly ordered crystals, without zero-point energy, spin–orbit coupling, a Hubbard U or long-range dispersion forces. Here r²SCAN relaxes each crystal first and searches its magnetic orders. r²SCANh then relaxes it again on a coarser k-mesh, and its energy is corrected to the usual mesh by the change that r²SCAN shows between the two. That leaves an error of about 2 meV per atom in an insulator, and up to 20 in a metal. Where both functionals give a crystal no moments and a gap of over 0.15 eV, and r²SCAN shows that the coarser mesh displaces its structure, that is corrected in the same way.", "caveats": ["Elemental Ce has several states of the f electrons in r²SCANh, and we haven't checked that the lowest is found. So a formation energy is less sure than usual.", "The starting structure is from Yan et al., Dalton Transactions, 2025, doi:10.1039/d5dt01100k."]}, "notes": ["Ce's 4f electrons are in the valence. Functionals often place such levels poorly, and we haven't tested r²SCANh on them.", "Elemental Ce has several states of the f electrons in r²SCANh, and we haven't checked that the lowest is found. So a formation energy is less sure than usual."], "values": {"volume_Å3_per_atom": 15.57, "density_g_per_cm3": 5.24, "formation_energy_eV_per_atom": -2.431, "band_gap_eV": 2.4, "least_direct_gap_eV": 2.4, "magnetic_order": "ferromagnetic", "net_spin_moment_μB_per_formula_unit": 3.0, "largest_atomic_spin_moment_μB": 0.94}, "structure": {"cell": {"a": 10.127, "b": 17.392, "c": 7.424, "beta": 90.02}, "sites": [["Ce", "4a", 0, 0.015, 0], ["Ce", "4a", 0.0413, 0.3092, 0.9994], ["Ce", "4a", 0.0664, 0.3215, 0.4995], ["Ga", "4a", 0.0602, 0.4995, 0.249], ["Ga", "4a", 0.2758, 0.0947, 0.7467], ["Ga", "4a", 0.2772, 0.0952, 0.2507], ["Ge", "4a", 0.3711, 0.3344, 0.2607], ["Ge", "4a", 0.3711, 0.3343, 0.736], ["O", "4a", 0.1951, 0.0004, 0.2485], ["O", "4a", 0.2033, 0.329, 0.2199], ["O", "4a", 0.2036, 0.3262, 0.7761], ["O", "4a", 0.3848, 0.3413, 0.4983], ["O", "4a", 0.4441, 0.4211, 0.7892], ["O", "4a", 0.4485, 0.4198, 0.2069], ["O", "4a", 0.4583, 0.0885, 0.7472], ["O", "4a", 0.4596, 0.0881, 0.2508], ["O", "4a", 0.4601, 0.2516, 0.2167], ["O", "4a", 0.4642, 0.2532, 0.78], ["S", "4a", 0.1859, 0.4924, 0.4991], ["S", "4a", 0.2072, 0.1555, 0.9987], ["S", "4a", 0.2292, 0.1649, 0.4988]], "relaxed_in": "r²SCANh", "starting_structure": "a measured one, from a paper's table", "before_relaxation": {"space_group": "P-62c", "cell": {"a": 10.099, "c": 7.474}, "sites": [["Ce", "6h", 0.0232, 0.3805, 0.25], ["Ga", "6g", 0.8097, 0, 0], ["Ge", "4f", "1/3", "2/3", 0.0131], ["O", "2c", "1/3", "2/3", 0.25], ["O", "6g", 0.177, 0, 0], ["O", "12i", 0.1599, 0.5038, 0.5337], ["S", "6h", 0.014, 0.6902, 0.25]]}}, "notes_on_the_results": {"notes": ["Relaxed Ce₃Ga₃Ge₂O₁₀S₃: space group Cc, which is within 0.1 Å of space group Ama2, 42 atoms in the primitive cell, 15.57 Å³ per atom, 5.24 g/cm³", "The crystal began in space group P-62c with 42 atoms in the primitive cell, and lost some of that symmetry.", "Neighbours: Ce1 has 7 O at 2.32 to 2.76 Å and 2 S at 3.18 and 3.22 Å [1 more S at 3.90 Å]. Ce2 has 7 O (6 at 2.34 to 2.70 and 1 at 3.06 Å) and 2 S at 3.16 and 3.19 Å [1 more S at 3.75 Å]. Ce3 has 6 O at 2.32 to 2.68 Å and 2 S at 3.18 and 3.21 Å [1 more O at 3.24 Å]. Ga1, Ga2 and Ga3 have 2 O at 1.85 Å (113° apart) and 2 S at 2.25 to 2.26 Å [GaO₂S₂ tetrahedron, angles 104 to 113°]. Ge1 and Ge2 have 4 O at 1.73 to 1.77 Å [GeO₄, with angles of 98 to 117°]. O1, O7 and O8 have 2 Ga at 1.85 Å (127° apart) and 2 Ce at 2.67 to 2.73 Å. O2, O3, O5, O6, O9 and O10 have 1 Ge at 1.73 Å and 2 Ce at 2.32 to 2.51 Å. O4 has 2 Ge at 1.77 Å (168° apart) and 2 Ce at 2.76 and 3.06 Å. S1, S2 and S3 have 2 Ga at 2.25 to 2.26 Å (109 to 112° apart) and 2 Ce at 3.16 to 3.22 Å. The shortest Ga–Ga distance is 3.30 Å, Ce–Ge 3.41 Å, Ge–Ge 3.53 Å, Ce–Ga 3.61 Å and Ce–Ce 3.73 Å.", "Formation energy: −2.431 eV per atom, from double hcp Ce (space group P6_3/mmc, ferrimagnetic in the lowest state that our search found in r²SCANh; r²SCANh puts this form 228 meV per atom lower than fcc Ce), α-Ga (space group Cmce), Ge (space group Fd-3m), O₂ molecules and orthorhombic S₈ (space group Fddd).", "Magnetism: undecided, since a doubled cell would be over our limit of 80 atoms, and so no order that alternates from cell to cell was tried. The results here are for the lowest order that was found without doubling the cell, which is ferromagnetic, with a net moment of 3.00 μB per formula unit (μ₀M = 0.107 T). That doubt is from r²SCAN's search. The moments within atomic spheres, whose radii are about 0.4 of each atom's shortest bond and so grow with it, are Ce1 0.94, Ce3 0.94, Ce2 0.94 μB. This order is the lowest that a search in r²SCAN found from 11 collinear starts. r²SCANh didn't give both parallel and opposed spins in states that can be compared, so no energy between orders is given.", "The d or f electrons can settle in several states. Started from orbitals that a U had ordered, they end 10 meV per atom lower than from the usual start, before r²SCANh moves any atom, and that state is given. The U itself isn't in the result.", "r²SCAN had relaxed the crystal to 15.68 Å³ per atom.", "Band gap (r²SCANh): 2.40 eV, direct, at Γ. Both edges belong to the majority spin. On this structure r²SCAN's gap is 0.80 eV, and direct."]}, "run_times": {"this_calculation": ["The learned potential PET-MAD, first guess at the structure, which DFT may not use (42 atoms): 15 s on 4 vCPUs (AMD EPYC).", "r²SCAN single point, 17 runs (42 atoms, spin-polarised): from 56 s (36 k-points, light settings) to 16 min (72 k-points) on 16 vCPUs, summing to 2.2 h.", "r²SCAN single point (42 atoms, 36 k-points, light settings): 99 s on 4 vCPUs (AMD EPYC).", "r²SCAN relaxation, 6 runs (42 atoms, spin-polarised): from 5.7 min (36 k-points, 8 steps) to 51 min (36 k-points, 17 steps) on 16 vCPUs, summing to 2.1 h.", "r²SCAN relaxation, with its SCF unconverged (42 atoms, 36 k-points, spin-polarised, 13 steps): 25 min on 16 vCPUs (AMD EPYC).", "r²SCANh single point, 3 runs (42 atoms, spin-polarised): from 11 min (12 k-points) to 18 min (2×2×2 k-mesh) on 32 vCPUs (AMD EPYC), summing to 44 min.", "PBEsol+U single point, 2 runs (42 atoms, 6 k-points, spin-polarised): 72 s to 3.5 min each on 4 vCPUs (AMD EPYC).", "PBEsol+U search for the lowest filling of the orbitals (42 atoms, 6 k-points, spin-polarised, light settings): 2.3 min on 16 vCPUs (AMD EPYC).", "r²SCANh relaxation (42 atoms, 2×2×2 k-mesh, spin-polarised, 10 steps): 76 min on 32 vCPUs (AMD EPYC).", "r²SCAN single point, with its SCF unconverged (42 atoms, 2×2×2 k-mesh, spin-polarised): 5.0 min on 4 vCPUs (AMD EPYC).", "r²SCAN single point with band energies, with its SCF unconverged (42 atoms, 72 k-points, bands at 86 k-points, spin-polarised): 10 min on 16 vCPUs (AMD EPYC).", "r²SCAN single point with band energies, 2 runs (42 atoms, 72 k-points, spin-polarised): 13 min (bands at 86 k-points) and 21 min (bands at 42 k-points) on 16 vCPUs.", "r²SCANh single point with band energies (42 atoms, 12 k-points, bands at 3 k-points, spin-polarised): 13 min on 32 vCPUs (AMD EPYC).", "Together these used 161 vCPU-hours."]}}